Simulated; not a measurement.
{"formula": "NiCrTeO6", "space_group": "P-31c", "property": "band gap", "method": {"name": "HSE06, without phonons or spin–orbit coupling", "program": "dft", "known_error": "In our tests on 44 magnetic insulators of 3d metals, HSE06 missed the measured gap, mostly an edge of absorption, by 0.7 eV on average, and was usually too wide."}, "notes": ["The least direct gap is taken within one spin.", "HSE06's band edges were sought on its k-mesh, at points where the ground state's bands lie at or near their edges, and where its own levels pointed to a narrower gap. So a place that symmetry doesn't fix is usually taken from those bands, and is only rough.", "HSE06 can hold up moments and open a false gap in a compound that is really a metal, as many with one d electron or a mixed valence are.", "HSE06 with spin–orbit coupling isn't set up here for magnets.", "Spin–orbit coupling, which is left out, may change this gap.", "Coordinates of k are in the reciprocal axes of the conventional cell.", "The remaining notes are on the crystal's structure and ground state.", "r²SCAN+U can choose the wrong magnetic order, or give one to a crystal that really has none."], "caution": "The crystal's structure or ground state is in some doubt; see the notes after the results.", "structure": {"cell": {"a": 5.002, "c": 8.801}, "sites": [["Ni", "2b", 0, 0, 0], ["Cr", "2c", "1/3", "2/3", 0.25], ["Te", "2d", "2/3", "1/3", 0.25], ["O", "12i", 0.0023, 0.3522, 0.1332]], "relaxed_in": "r²SCAN+U (U = 2.4 eV on Ni and 1 eV on Cr)", "starting_structure": "a calculated one from the Open Quantum Materials Database"}, "values": {"band_gap_eV": 1.55, "gap_type": "indirect", "valence_top_at": "near k = (0.67, −0.33, 0.33)", "conduction_bottom_at": "Γ", "least_direct_gap_eV": 1.87, "least_direct_gap_at": "Γ", "band_gap_with_spin_orbit_eV": null, "sizes_of_the_largest_moments_within_atomic_spheres_μB": {"Ni": 1.76, "Cr": 1.7}}, "ground_state": {"method": "r²SCAN+U", "program": "dft", "energy_above_hull_meV_per_atom": 78, "band_gap_eV": 0.0, "band_gap_with_spin_orbit_eV": 0.0, "magnetic_order": "ferrimagnetic"}, "notes_on_the_results": {"notes": ["Both edges belong to the spin of the negative moments.", "The structure was relaxed as a metal's, since r²SCAN+U leaves it no gap.", "The remaining notes are on the crystal's structure and ground state.", "The Cr ions lie on a symmetry axis and, by a rough count from the net moment, may have their d level partly filled, and no run started from a Jahn–Teller distortion that alternates from ion to ion. So r²SCAN+U could have missed a gap that needs such a distortion, or an order of the orbitals or charges.", "The crystal comes out as a metal with its U, which suits insulators: a U favours moments, and an order of charges or orbitals that would open a gap can be missed."]}, "run_times": {"this_property": ["HSE06 single point with band energies, 2 runs (18 atoms, 75 k-points, bands at 3 k-points, spin-polarised): 69 to 87 s each on 16 vCPUs (AMD EPYC)."]}}